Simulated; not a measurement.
{"formula": "CaAg3Zn2", "space_group": "Cmcm", "property": "optical response and colour of a metal", "method": {"name": "r²SCAN", "program": "dft", "known_error": "In our tests on 21 metals, its reflectance near 633 nm missed the measured one by 4 percentage points in the median, but by 19 to 28 in copper, TiN and AuAl₂, and in an earlier test by 38 in VN."}, "notes": ["The spectrum is that of independent particles, without local fields or spin–orbit coupling. The free electrons' damping isn't calculated, but taken as 0.1 eV. The transitions between bands are smeared by 0.1 eV, and their lifetimes, which would smooth peaks and dips, are left out.", "A reflectance is a flat surface's at normal incidence, and the colour is that of its mirror reflection in daylight. They and ε are means over polarisations. The film is free-standing and has that mean ε, and the sunlight is AM1.5G. The sphere is far smaller than the wavelength, and a value for a range is a mean over photon energy.", "r²SCAN puts the filled d bands of Ag too high, so any transitions from them begin too low, in a true metal by some tenths of an eV.", "The lowest plasmon is taken as the first energy at which ε₁ rises through zero with an ε₂ under 2, or under 5 if that zero is sharp. The strongest peak of energy loss can lie far higher. Over 8 eV ε₁ often grazes zero, so the plasmon can be many eV wide, and another zero could have counted. Its energy hasn't been tested against measurement."], "values": {"unscreened_plasma_energy_of_free_electrons_eV": 5.33, "least_unscreened_plasma_energy_over_polarisations_eV": 3.85, "polarisation_of_plasmon_and_onset": "along c", "lowest_plasmon_eV": 8.81, "interband_onset_eV": null, "reflectance_percent": {"450 nm": 69, "550 nm": 74, "633 nm": 73, "650 nm": 73}, "permittivity_at_633_nm": {"ε1": -15, "ε2": 15}, "interband_ε2": {"0.5 eV": 74, "0.75 eV": 43, "1 eV": 40, "1.25 eV": 34, "1.5 eV": 23, "2 eV": 14, "3 eV": 5.2, "5 eV": 4.2}, "plasmonic_quality_−ε1/ε2_at_633_nm": 1.0, "colour_CIELAB": {"L*": 89, "a*": -2, "b*": 3, "C*": 3}, "sunlight_absorbed_by_an_opaque_piece_percent": 26, "daylight_through_a_10_nm_film_percent": 30, "width_of_hyperbolic_range_eV": 0.0, "absorption_of_a_small_sphere_in_water_um2_per_um3": {"400 to 700 nm": 21, "700 to 1350 nm": 3.5}, "mean_interband_ε2_from_800_to_2500_nm": 40}, "structure": {"cell": {"a": 10.084, "b": 9.01, "c": 5.235}, "sites": [["Ca", "4c", 0, 0.1786, 0.25], ["Ag", "4c", 0, 0.5454, 0.25], ["Ag", "8g", 0.1865, 0.767, 0.25], ["Zn", "8e", 0.2661, 0, 0]], "relaxed_in": "r²SCAN", "starting_structure": "a calculated one from the Alexandria database"}, "ground_state": {"method": "r²SCAN", "program": "dft", "energy_above_hull_meV_per_atom": 36, "magnetic_order": "none"}, "notes_on_the_results": {"notes": ["The free electrons' plasma energy is 5.33 eV (3.8 along a, 5.8 along b and 6.1 along c). The plasmon is given for light polarised along c, where the crystal conducts best. With the transitions between bands, the lowest plasmon lies at 8.81 eV, where that polarisation's ε₁ rises through zero and ε₂, with the free electrons' part, is 1.4. By axis, the lowest plasmons are: 7.72 eV along a, none under 8 eV along b and none under 8 eV along c.", "Up to 8 eV, the mean ε₂ of the transitions between bands has a local peak of 4.5 at 4.7 eV. For light polarised along c, the ε₂ of the transitions between bands is already over 1 at 0.3 eV, the lowest energy that is looked at, so no onset is given. A clear window, in which it stays under 1 just above the plasmon, is looked for only where the plasmon lies under 5 eV.", "At 633 nm, by axis, ε is −11 + 17i along a, −18 + 14i along b and −16 + 13i along c. Depending on the polarisation, it reflects 66% along a, 77% along b and 76% along c, a contrast of 12 points by the unrounded values.", "Between 0.5 and 5 eV, a small sphere of it in water absorbs with its most prominent peak at 3.74 eV, where its cross-section for each volume is 104 μm² per μm³ and ε is −3.0 + 2.8i for the polarisation that absorbs most. The sphere's plasmon needs ε₁ near −3.5 and a small ε₂.", "From 7.73 eV to 8 eV, the highest that is looked at, ε₁ is negative for one polarisation and positive for another. But to count as hyperbolic it has to be larger in size than ε₂ in both, and no such range is 0.05 eV wide. Within that stretch it comes nearest at 7.96 eV, where ε is 0.20 + 1.8i along a, −0.29 + 1.4i along b and −0.09 + 1.4i along c."]}, "run_times": {"this_property": ["r²SCAN single point with independent-particle optics (12 atoms, 250 k-points, 171 bands, k·p interpolation between the k-points): 2.1 min on 4 vCPUs (Intel Xeon)."]}}